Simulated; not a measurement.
{"formula": "Ca3Pa2ZrN6", "space_group": "C2/m", "property": "relaxed structure and formation energy", "method": {"name": "r²SCAN", "program": "dft", "known_error": "On compounds of Pa to Cm in our tests, with or without rVV10, it missed over 50 measured formation enthalpies by 0.07 to 0.08 eV per atom and 147 volumes by 2.2% on average. Its competing phases and elements may have used any of our builds. Put on one zero, their energies agreed within 0.13 meV per atom in nine of ten, but about one magnetic run in fifty ended in another state."}, "notes": ["A learned potential took the relaxation's first steps, and DFT finished it. No distortion of lower symmetry was looked for, except any that an order of spins or orbitals brings, so the crystal may be unstable against one.", "The values with spin–orbit coupling rest on a further run, with no atom moved. All the others leave it out. With Pa to Cm we haven't tested the coupling's effect on the formation energy against measurement, and it can differ much between functionals and between programs.", "The hull is built from a list of measured and predicted phases of these elements, in the same method. Most of those were relaxed by a learned potential and then loosely by DFT, which in a few left the potential's cell as it was.", "In our tests the cohesive energies of 22 transition metals missed by 0.4 eV per atom on average, and a compound carries its elements' errors in proportion.", "In our tests the cohesive energies of Th to Cm missed by up to 1 eV per atom.", "The states at the Fermi level are averaged over about 0.1 eV.", "A label such as Ca1 counts that element's sites, in the structure's order.", "Our list of phases has no other structure of this formula, so none was compared.", "Few compounds of Pa have been made, so a missing competing phase is likelier than usual.", "Protactinium has no stable isotope, so this crystal is radioactive.", "DFT can miss strong correlation in the 5f bands of protactinium, so the real states at the Fermi level may be quite different."], "values": {"formation_energy_eV_per_atom": -1.692, "energy_above_hull_meV_per_atom": 40, "cohesive_energy_eV_per_atom": 6.14, "band_gap_eV": 0.0, "states_at_fermi_level_per_eV_per_atom": 0.49, "unenhanced_sommerfeld_coefficient_mJ_per_K2_per_mol_of_atoms": 1.16, "density_g_per_cm3": 7.16, "volume_Å3_per_atom": 14.65, "magnetic_order": "none", "formation_energy_with_spin_orbit_eV_per_atom": -1.707, "band_gap_with_spin_orbit_eV": 0.0, "states_at_fermi_level_with_spin_orbit_per_eV_per_atom": 0.49, "dimensions_of_bonding": 3, "is_polar": false, "nearest_neighbours_Å": {"Zr–N": 2.33, "Pa–N": 2.34, "Ca–N": 2.53}, "neighbours": {"Ca1": "6 N (4 at 2.56 and 2 at 2.57 Å) [CaN₆ octahedron, angles 84 to 96°]", "Ca2": "6 N (2 at 2.53, 2 at 2.56 and 2 at 2.60 Å) [CaN₆ octahedron, angles 85 to 96°]", "Pa": "6 N (2 at 2.34 and 4 at 2.35 Å), 3 Pa at 3.46 Å, 6 Ca (4 at 3.46 and 2 at 3.47 Å) and 3 Zr at 3.46 Å [PaN₆ octahedron, angles 84 to 96°]", "Zr": "6 N at 2.33 Å, 6 Ca (4 at 3.44 and 2 at 3.46 Å) and 6 Pa at 3.46 Å [ZrN₆ octahedron, angles 85 to 95°]", "N1": "1 Zr at 2.33 Å, 2 Pa at 2.35 Å and 3 Ca (2 at 2.53 and 1 at 2.57 Å)", "N2": "1 Zr at 2.33 Å, 2 Pa at 2.34 and 2.35 Å and 3 Ca (2 at 2.56 and 1 at 2.60 Å)"}, "shortest_distances_of_other_pairs_Å": {"Ca–Ca": 3.4}, "lowest_mixture_of_other_formulas": [{"formula": "Ca2PaN3", "space_group": "Fddd", "share_of_atoms": 0.75, "formation_energy_eV_per_atom": -1.677, "structure_is_by_analogy": true}, {"formula": "ZrN", "space_group": "P6_3/mmc", "share_of_atoms": 0.167, "formation_energy_eV_per_atom": -1.953, "structure_is_from": "our own calculations"}, {"formula": "PaN", "space_group": "Fm-3m", "share_of_atoms": 0.083, "formation_energy_eV_per_atom": -1.785, "structure_is_from": "the Materials Project"}], "energy_above_that_mixture_meV_per_atom": 40}, "structure": {"cell": {"a": 5.993, "b": 10.382, "c": 5.99, "beta": 109.38}, "sites": [["Ca", "2a", 0, 0, 0], ["Ca", "4g", 0, 0.3362, 0], ["Pa", "4h", 0, 0.1668, 0.5], ["Zr", "2d", 0, 0.5, 0.5], ["N", "4i", 0.2414, 0, 0.7173], ["N", "8j", 0.2375, 0.3344, 0.7157]], "relaxed_in": "r²SCAN", "before_relaxation": {"source": "a calculated one from the Alexandria database", "space_group": "C2/m", "cell": {"a": 6.021, "b": 10.432, "c": 6.017, "beta": 109.39}, "sites": [["Ca", "2a", 0, 0, 0], ["Ca", "4g", 0, 0.3364, 0], ["Pa", "4h", 0, 0.1668, 0.5], ["Zr", "2d", 0, 0.5, 0.5], ["N", "4i", 0.2392, 0, 0.7161], ["N", "8j", 0.238, 0.3335, 0.7147]]}}, "notes_on_the_results": {"notes": ["Through its 6 N, each Ca shares edges with 6 Ca, 4 Pa and 2 Zr, and corners with 4 Pa and 2 Zr. Through its 6 N, Pa shares edges with 6 Ca, 3 Pa and 3 Zr, and corners with 6 Ca. Through its 6 N, Zr shares edges with 6 Ca and 6 Pa, and corners with 6 Ca.", "The formation energy is relative to fcc Ca, tetragonal Pa, ω-Zr (lower in r²SCAN than its usual form) and N₂ molecules.", "The ZrN in the mixture lies 16 meV per atom below a measured form, which is in space group Fm-3m (COD 1538058).", "No lower state came from starting with parallel or opposed spins."]}, "run_times": {"relaxation_and_ground_state": ["The learned potential PET-MAD, first guess at the structure, which DFT may not use (12 atoms): 10 s on 4 vCPUs (Intel Xeon).", "r²SCAN single point, 3 runs (12 atoms): from 20 s (192 k-points, light settings) to 36 s (60 k-points, spin-polarised) on 4 vCPUs (Intel Xeon), summing to 86 s.", "r²SCAN single point, 9 runs: from 11 s (12 atoms, 192 k-points, spin-polarised, light settings) to 43 s (24 atoms, 96 k-points, spin-polarised, light settings) on 16 vCPUs, summing to 3.3 min.", "r²SCAN relaxation (12 atoms, 240 k-points, 5 steps): 20 s on 16 vCPUs (Intel Xeon).", "r²SCAN single point with band energies (12 atoms, 294 k-points, bands at 402 k-points): 16 s on 16 vCPUs (Intel Xeon).", "r²SCAN single point with density of states (12 atoms, 5×5×5 k-mesh, 10×10×10 k-mesh for the density of states): 13 s on 16 vCPUs (Intel Xeon).", "r²SCAN+SOC single point with density of states (12 atoms, 5×5×5 k-mesh, 10×10×10 k-mesh for the density of states): 48 s on 16 vCPUs (Intel Xeon).", "Together these used 85 vCPU-minutes."]}}